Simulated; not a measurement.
{"property": "adsorption energy", "adsorbate": "BuSH", "adsorbate_name": "butanethiol", "adsorbate_formula": "C4H10S", "surface": "dried amorphous SiO₂, with strained, exposed Si and 1.4 free OH per nm²", "series": ["Adsorption of H2S and the thiols, RSH, on dried amorphous SiO₂, with strained, exposed Si and 1.4 free OH per nm², changing the group R", "Adsorption of butyl compounds, BuX, on dried amorphous SiO₂, with strained, exposed Si and 1.4 free OH per nm², changing the head group X", "Adsorption of BuSH on amorphous SiO₂, changing how the surface is ended"], "definition": "The energy of the slab with one adsorbate, less those of the relaxed clean slab and the free adsorbate, so that a negative one means binding. It has no zero-point, thermal or spin–orbit term.", "method": "Plane-wave PAW DFT, with a dipole correction and Gaussian smearing of 0.01 eV, extrapolated to none. r²SCAN+rVV10 relaxed the slabs at a cutoff of 570 eV with the Γ point. rev-vdW-DF2, RPBE-D3, HSE06-D3 and ωB97M-V are self-consistent single points on those structures, at 510 eV (570 for ωB97M-V). D3 is the dftd3 library's, with zero damping for RPBE and Becke–Johnson damping for HSE06. The free adsorbate is in a box, at Γ, relaxed from a conformer that the learned potential OrbMol chose. The DFT code's cutoffs are the middle of a smooth edge, and its single points have its search for lower electronic states. The slab's runs have no spin, and that with the adsorbate was tested for a magnetic state.", "slab": "The slab was cut from a glass that the learned potential PET-MAD-S 1.6 quenched from the melt, and that r²SCAN+rVV10 relaxed to zero stress. Its lower part is held, and the cut bonds there are capped with H or OH. That potential chose which silanols to condense, and annealed the top, and r²SCAN+rVV10 then chose among several forms. Its cell has 58 O, 29 Si and 8 H, and one adsorbate on one side, which is 0.69 per nm².", "search": "The learned potential PET-MAD with D3 and another learned potential proposed poses from 240 starts and 48 further moves. DFT took a few steps in 10 trials, and went on to relax 5. The search was for the whole molecule, and didn't look for its reactions, whose products may lie much lower. Starts were put in contact, so a barrier may lie between the gas and a structure here.", "known_errors": "Against 14 measured energies of small molecules on hydroxylated silica, r²SCAN+rVV10 failed our check. It missed them by 0.51 eV on average (95% of their mean), mostly binding too strongly, and changes between like cases by 0.30 eV (326%). The other methods' errors in the energies were 83% in rev-vdW-DF2, 78% in RPBE-D3, 101% in HSE06-D3 and 93% in ωB97M-V. All but one of those cases set a powder against the best site of a small patch of glass, which has deep hollows and strained Si. They leave out additions across a Si–O bond, by a rule made after the first results. On quartz, the one crystal, r²SCAN+rVV10's error was 5%. In 76 adsorptions of molecules on silicon and, less often, its oxide and nitride, mostly weak ones, the mean differences from our values corrected to CCSD(T) were 8% (0.05 eV) for r²SCAN+rVV10, 10% for rev-vdW-DF2, 12% for ωB97M-V, 15% for RPBE-D3 and 17% for HSE06-D3. In 70 random cases, two searches that were at least as thorough as this one differed by over 0.05 eV in five (by up to 1.2 eV, or about 50%), and in a sixth only one of them found a minimum with the molecule whole. So a lower structure is missed in a few per cent or more. In 25 cases, 1.3 to 2 times the area moved the energy by 0.02 eV on average (1%), and 0.19 at most. In 27 cases on nine crystalline faces, a slab half as thick again moved it by 0.01 eV on average (1%) and 0.08 at most, but on rutile TiO₂(110) the thickness moved it by up to 0.3 eV (12%). ", "notes": ["This is one patch of 1.5 nm² of one glass, whose sites differ from each other and from other patches'. It has strained small rings, and hollows about 5 Å deep. Its two silanols are a vicinal pair, with no hydrogen bond. One top Si is strongly flattened, and may be unusually reactive.", "The energies here count from a higher, metastable form."], "in_r²SCAN+rVV10": {"geometry": {"about": "A bond here is a distance within 0.4 Å of the sum of two covalent radii, or 0.3 Å with H.", "binding": "Its S is bonded to 1 Si of the surface.", "bonds_to_the_surface": {"adsorbate S (which had bonds to 1 C and 1 H) to surface Si (which had bonds to 4 O)": {"ang": [2.34], "bond_index_ICOBI": [0.55]}}, "height_of_its_lowest_C_over_the_outermost_O_ang": 0.13, "angles_free_and_adsorbed_deg": {"at its bonded S": [[96.6], [97.8]]}, "largest_move_in_the_slab_but_for_H_ang": {"O": 0.31}, "shortest_distance_to_its_periodic_images_ang": 6.51}, "parts_of_the_energy_eV": {"straining_the_slab": 0.8, "straining_the_adsorbate": 0.04, "joining_the_two_in_those_shapes": -2.03}, "rVV10's_term_within_the_whole_eV": -0.41, "bader_charges_e": {"net_on_the_adsorbate's_atoms": 0.1, "at_its_closest_bonds_before_and_after": {"adsorbate S (which had bonds to 1 C and 1 H)": [0.0, -0.12], "surface Si (which had bonds to 4 O)": [3.31, 3.27]}}, "dipole_of_the_free_adsorbate_debye": 1.87, "shift_of_the_vacuum_level_on_adsorption_eV": -0.73, "other_relaxed_structures": [{"binding": "No atom of it is within bonding distance of the surface. It accepts 1 hydrogen bond.", "energy_from_the_same_zero_eV": -0.83}], "structure": {"about": "In Å, from the slab's nearest atom, with z along the outward normal.", "cell_ang": [[12.048, 0.0, 0.0], [-0.184, 12.041, 0.0], [0.0, 0.0, 31.0]], "adsorbate": ["C 5.38 2.40 1.44", "C 4.77 1.04 1.75", "C 3.24 1.06 1.71", "C 2.67 -0.29 2.07", "S 0.84 -0.35 2.15", "H 5.09 2.75 0.45", "H 5.07 3.15 2.17", "H 6.47 2.34 1.46", "H 5.10 0.69 2.73", "H 5.13 0.30 1.03", "H 2.88 1.81 2.42", "H 2.89 1.36 0.71", "H 3.01 -0.63 3.04", "H 2.93 -1.06 1.33", "H 0.64 0.87 2.68"], "nearest_atoms_of_the_slab": ["Si 0.00 0.00 0.00", "H 2.38 3.87 1.41", "O 5.67 -0.90 -1.12", "O -0.70 1.45 0.62", "O 0.97 0.99 -0.96", "O 0.98 -1.36 -0.42", "O 4.41 4.12 -1.70", "O 8.82 1.11 0.50", "O 4.76 1.43 -2.13", "O 2.73 4.76 1.46", "O 3.10 -3.02 -0.90", "Si 2.13 -1.84 -1.48", "Si 6.44 -2.11 -0.35", "O 7.68 -1.38 0.51", "O 5.29 -2.98 0.49", "O -1.51 -0.83 0.10", "Si 4.02 2.81 -2.62", "O 3.16 -0.65 -1.90", "Si 4.69 -0.21 -2.22", "Si 4.03 -3.98 0.01", "O 2.42 2.60 -2.50", "Si 1.07 1.73 -2.38", "O 2.89 -4.74 0.96", "Si 10.02 2.26 0.23", "Si 3.85 5.66 -1.62"]}}, "orbital_levels_from_the_vacuum_eV": {"about": "A thin slab's edges differ from a thick crystal's, and may be those of either face. An empty level within 1.2 eV of the vacuum is left out.", "r²SCAN+rVV10": {"clean_slab_over_the_whole_zone": {"highest_filled": -8.0, "lowest_empty": -2.19}, "free_adsorbate": {"highest_filled": -5.72}, "with_the_adsorbate_on_the_mesh": {"highest_filled": -6.98, "lowest_empty": -1.46, "shares_of_those_on_the_adsorbate": [0.01, 0.28]}}, "HSE06": {"clean_slab_over_the_whole_zone": {"highest_filled": -8.93, "lowest_empty": -2.01}, "free_adsorbate": {"highest_filled": -6.34}, "with_the_adsorbate_on_the_mesh": {"highest_filled": -7.87, "lowest_empty": -1.27, "shares_of_those_on_the_adsorbate": [0.02, 0.26]}}}, "runs_below": "They are those on the slab with its adsorbate, and any that ran out of memory. The references' had like inputs, and are left out with their warnings. The first steps were stopped after six on purpose, which the DFT code can call a failure.", "run_times": ["relaxations with a learned potential, and not DFT (110 atoms): 33 s on one shared H100.", "search for poses with the learned potential PET-MAD-S 1.6.0 and D3 (110 atoms): 1,512 s on 16 vCPUs (AMD EPYC).", "r²SCAN+rVV10 first steps from several poses in the DFT code, 3 runs (110 atoms): 288 to 705 s each on 8 vCPUs (AMD EPYC, Intel Xeon).", "r²SCAN+rVV10 relaxation, 5 runs (110 atoms): 58 to 374 s each on 8 vCPUs (Intel Xeon).", "r²SCAN+rVV10 single point, 3 runs (110 atoms): 117 to 272 s each on 8 vCPUs (AMD EPYC, Intel Xeon).", "rev-vdW-DF2 and RPBE single points (110 atoms): 40 s on 8 vCPUs (AMD EPYC).", "HSE06 single point (110 atoms): 244 s on 8 vCPUs (AMD EPYC).", "run in the DFT code that needed more memory: 732 s on 8 vCPUs (Intel Xeon).", "ωB97M-V single point (110 atoms): 985 s on 16 vCPUs (AMD EPYC)."]}